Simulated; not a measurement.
{"formula": "WFeNiIr", "space_group": "I-4m2", "property": "plasma frequency and Fermi velocity", "method": {"name": "r²SCAN", "program": "The DFT code and BoltzTraP2 26.3.1", "known_error": "In our tests on 28 metals, its plasma frequencies missed the measured ones by 13% in the median and were mostly too high, most of all in the magnets Fe and FeSn, at 1.7 and 2.6 times the measured."}, "notes": ["BoltzTraP2 interpolated the bands from 330 irreducible k-points. The sums over the Fermi surface are at 300 K, without spin–orbit coupling. The plasma frequency is Drude's, unscreened. All electrons are taken to have one mean free path λ, which isn't calculated. Correlations that make electrons heavier are left out.", "These are the figures of the magnetic order that is given, and can change much with that order.", "The remaining notes are on the crystal's structure and ground state.", "r²SCAN puts the magnetic metals Cr, Fe and Co too low in energy beside many of their compounds, so one that has been made can seem unstable, most of all where that element is among its competing phases.", "r²SCAN can give a metal moments that are too large, or that the real one lacks, and can choose the wrong order."], "values": {"plasma_frequency_eV": 4.42, "rms_fermi_velocity_1e5_m_per_s": 4.56, "resistivity_times_mean_free_path_1e-16_ohm_m2": 12.6, "lowest_plasma_frequency_eV": 3.98, "highest_plasma_frequency_eV": 4.62, "resistivity_times_mean_free_path_along_best_axis_1e-16_ohm_m2": 11.7, "resistivity_times_mean_free_path_along_worst_axis_1e-16_ohm_m2": 14.9, "spin_polarisation_of_current_percent": -44}, "structure": {"cell": {"a": 3.723, "c": 7.53}, "sites": [["W", "2a", 0, 0, 0], ["Fe", "2b", 0, 0, 0.5], ["Ni", "2c", 0, 0.5, 0.25], ["Ir", "2d", 0, 0.5, 0.75]], "relaxed_in": "r²SCAN", "starting_structure": "a calculated one from the Alexandria database"}, "ground_state": {"method": "r²SCAN", "program": "dft", "energy_above_hull_meV_per_atom": 64, "magnetic_order": "ferromagnetic"}, "notes_on_the_results": {"notes": ["The plasma frequency is 4.62 eV in the ab plane and 3.98 along c, with a root mean square of 4.42.", "The resistivity times λ is 11.7 × 10⁻¹⁶ Ω m² in the ab plane and 14.9 along c, with a harmonic mean of 12.6.", "The mean plasma frequency is 2.33 eV for the majority spin and 3.75 eV for the minority spin, which add in squares. In these sums the two spins have 0.20 and 0.27 states per eV and atom, with root-mean-square velocities of 3.72 and 5.08 × 10⁵ m/s. With one relaxation time, the current's spin polarisation is 44%, in favour of the minority spin."]}, "run_times": {"this_property": ["r²SCAN single point with band energies, 3 runs (4 atoms, 3,888 k-points, spin-polarised): from 13 s (bands at 153 k-points) to 17 s (bands at 320 k-points) on 16 vCPUs (AMD EPYC), summing to 46 s.", "BoltzTraP2, band interpolation and Boltzmann transport, 2 runs (4 atoms, 9 bands): 12 s (153 irreducible k-points) and 13 s (330 irreducible k-points) on 4 vCPUs (AMD EPYC).", "Together these used 14 vCPU-minutes."]}}